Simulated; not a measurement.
{"formula": "Al2SiS", "space_group": "I-42d", "property": "refractive index and optical absorption", "method": {"name": "r²SCAN by independent particles, moved to HSE06's gap, without excitons, local fields, phonons or spin–orbit coupling", "program": "dft", "known_error": "In our tests on 54 crystals with direct gaps over 1.2 eV, it missed the refractive index measured below the gap by 3% on average, while Abbe numbers were about a quarter too high, and absorption near the edge was often only half the measured."}, "notes": ["The onsets share the error of HSE06's gap. In our tests on 150 semiconductors to which it gave 1 to 4 eV, HSE06 missed the measured gap by 0.3 eV on average, and was up to about 1 eV too narrow in ionic ones.", "The remaining notes are on the crystal's structure and ground state.", "The gap in r²SCAN is typically 20 to 30% too narrow, by our tests."], "structure": {"cell": {"a": 5.545, "c": 11.265}, "sites": [["Al", "8d", 0.2469, 0.25, 0.125], ["Si", "4a", 0, 0, 0], ["S", "4b", 0, 0, 0.5]], "relaxed_in": "r²SCAN", "starting_structure": "a calculated one from the Alexandria database"}, "values": {"refractive_index_at_long_wavelengths": 2.92, "electronic_permittivity": 8.5, "refractive_index_at_589_nm": 3.32, "refractive_index_at_589_nm_by_polarisation": {"across c": 3.29, "along c": 3.4}, "birefringence_at_long_wavelengths": 0.071, "birefringence_at_589_nm": 0.111, "abbe_number": null, "onset_of_direct_absorption_at_1_per_μm_eV": 2.32, "onset_above_band_gap_eV": 0.56, "onset_of_direct_absorption_at_10_per_μm_eV": 2.81, "direct_absorption_at_589_nm_per_μm": 0, "efficiency_of_an_ideal_solar_cell_0.5_μm_thick_by_direct_absorption_percent": 11.6}, "ground_state": {"method": "r²SCAN", "program": "dft", "energy_above_hull_meV_per_atom": 77, "magnetic_order": "none"}, "notes_on_the_results": {"notes": ["Every transition is moved up by 0.34 eV, which makes the least direct gap 2.15 eV, as in HSE06. The band gap in HSE06 is 1.75 eV, and without phonons nothing is absorbed between the two.", "The transition across r²SCAN's least direct gap, at Γ, is forbidden or nearly so: its Kane energy 2|p|²/m is under 0.01 eV. The first transition at that point whose mean Kane energy is 1 eV or more lies 1.07 eV higher.", "Some polarisation reaches 1 per μm at 2.29 eV, and at 2.46 eV all of them do, a spread of 0.17 eV. By axis, it is first reached at 2.29 eV across c and 2.46 eV along c.", "Up to 9 eV, the mean ε₂, smoothed, has a peak of 18 at 4.4 eV.", "The mean index rises by 0.4588 from 656 to 486 nm, for an Abbe number of 5.1, which doesn't count, since the crystal absorbs at or near those wavelengths.", "Sunlight (AM1.5G) offers 20.9 mA/cm² above the band gap of 1.75 eV, of which a film 500 nm thick on a mirror, with no reflection at its front, absorbs 8.8 by direct transitions. With only the radiative loss of a perfect absorber with that gap, a film's efficiency would be 11.6%. With so indirect a gap a real film also absorbs with a phonon's help, as silicon does, and could be far more efficient."]}, "run_times": {"this_property": ["HSE06 single point with band energies (8 atoms, 5×5×5 k-mesh, bands at 4 k-points): 14 s on 16 vCPUs (Intel Xeon 6975P-C).", "r²SCAN single point with independent-particle optics, 2 runs (8 atoms, 5×5×5 k-mesh): 10 s (1 k-point for the optics, 14 empty bands) and 37 s (34 empty bands) on 4 vCPUs (AMD EPYC).", "Together these used 6.9 vCPU-minutes."]}}